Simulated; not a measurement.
{"formula": "VCrCoGa", "space_group": "F-43m", "property": "orbital make-up of the electronic states", "method": {"name": "r²SCAN, with Löwdin's projections of the states", "program": "our DFT code", "known_error": "In our tests on 61 crystals, our DFT code and VASP agreed within 0.05 eV on a centre and 1 point on a share nine times in ten, but another choice of orbitals often changes a share by 10 to 60% of itself, and typically moves a centre by 0.1 eV, or by 0.3 for an early metal's d and 0.7 for a metal's p."}, "notes": ["Our DFT code projects the states on free atoms' orbitals, made orthogonal by Löwdin's method, and our own script averages over energy, so counts and shares are approximate.", "A shell's centre is the mean energy of the middle 80% of its filled states, over all its element's atoms, and its marks are the means around their 10% and 90% points. Its count includes its share of the bonds, so a formally empty shell has one too.", "Energies are from the Fermi level, and states are counted down to −12 eV, or −17 for V 3d, Cr 3d, Ga 4s and Ga 4p. A shell may have gaps between its marks, so its centre is a mean and needn't be a level. Weight in a distant band can pull a mark far out, and the centre too.", "Densities of states are of both spins, and are converged to about 5%, except beside narrow peaks and in dips. Those at the Fermi level are averaged over about 0.1 eV, so beside a steep edge they take in its tail.", "The rest of the states lies in shells that aren't named, such as most elements' outer s, or in no orbital, as between the atoms. Most metals' empty p shells aren't projected on, so their neighbours' counts and shares take in part of that weight.", "The remaining notes are on the crystal's structure and ground state.", "r²SCAN puts the magnetic metals Cr, Fe and Co too low in energy beside many of their compounds, so one that has been made can seem unstable, most of all where that element is among its competing phases.", "r²SCAN can give a metal moments that are too large, or that the real one lacks, and can choose the wrong order."], "structure": {"cell": {"a": 5.831}, "sites": [["V", "4a", 0, 0, 0], ["Cr", "4c", 0.25, 0.25, 0.25], ["Co", "4d", 0.75, 0.75, 0.75], ["Ga", "4b", 0.5, 0.5, 0.5]], "relaxed_in": "r²SCAN", "starting_structure": "a calculated one from the Open Quantum Materials Database"}, "values": {"filled_shells": {"V 3d": {"electrons_per_atom": 3.9, "centre_eV": -2.13, "lower_mark_eV": -4.3, "upper_mark_eV": -0.4}, "Cr 3d": {"electrons_per_atom": 5.2, "centre_eV": -2.11, "lower_mark_eV": -4.4, "upper_mark_eV": -0.6}, "Co 3d": {"electrons_per_atom": 7.9, "centre_eV": -2.22, "lower_mark_eV": -3.6, "upper_mark_eV": -0.9}, "Ga 4s": {"electrons_per_atom": 1.2, "centre_eV": -7.76, "lower_mark_eV": -9.2, "upper_mark_eV": -3.5}, "Ga 4p": {"electrons_per_atom": 2.7, "centre_eV": -3.65, "lower_mark_eV": -5.8, "upper_mark_eV": -1.4}}, "states_at_the_fermi_level_per_eV_per_atom": 1.01, "mean_states_per_eV_per_atom_in_ranges_from_the_fermi_level": {"−1.5 to 0 eV": 0.77, "−0.3 to 0 eV": 0.88, "0 to 0.3 eV": 0.66, "0 to 1.5 eV": 0.85}, "shares_at_the_fermi_level_percent": {"Co 3d": 39, "V 3d": 31, "Cr 3d": 23, "Ga 4p": 2, "the rest": 5}, "states_at_the_fermi_level_per_eV_per_atom_of_its_element": {"V 3d": 1.24, "Cr 3d": 0.91, "Co 3d": 1.57, "Ga 4s": 0.011, "Ga 4p": 0.085}}, "ground_state": {"method": "r²SCAN", "program": "our DFT code", "energy_above_hull_meV_per_atom": 130, "magnetic_order": "ferrimagnetic"}, "notes_on_the_results": {"notes": ["Within 1.5 eV of the Fermi level the density of states, per eV and atom and averaged over about 0.1 eV, is highest (1.38) at the lower end of that range. Within 1.5 eV of the Fermi level it is lowest (0.39) at −0.80 eV."]}, "run_times": {"this_property": ["Our DFT code, r²SCAN single point with density of states (4 atoms, 11×11×11 k-mesh, 20×20×20 k-mesh for the density of states, spin-polarised): 73 s on 4 vCPUs (Intel Xeon)."]}}